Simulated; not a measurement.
{"formula": "Ba2TiO4", "space_group": "P2_1/c", "property": "point defect", "of": {"defect": "O vacancy", "site": ["O", "4e", 0.3336, 0.2397, 0.8116]}, "method": {"name": "HSE06 supercell at one k-point, with the atoms relaxed from where r²SCAN left them after a search in PBEsol, and corrected for its size, with r²SCAN's changes of energy in a larger supercell of 112 atoms", "program": "VASP 6.6.1, with our DFT code for the band gap and the permittivities, and pydefect 0.10.1 for the correction", "known_error": "Seven anion vacancies' levels were 0.5 eV from measured ones on average; those tests had no larger supercell and no relaxation in the hybrid."}, "notes": ["The remaining notes are on the crystal's structure and ground state.", "In a wide-gap oxide of Ti, V, Nb, Ta, Mo or W, the gap in r²SCAN is typically 0 to 15% below the measured edge of absorption, by our tests."], "caution": "Some of these results are doubtful; see the notes after them.", "values": {"host_band_gap_eV": 5.76, "stable_charges": [2, 1, 0, -1], "transition_levels": [{"charges": "+2/+1", "above_valence_band_eV": 3.45, "below_conduction_band_eV": 2.32}, {"charges": "+1/0", "above_valence_band_eV": 3.93, "below_conduction_band_eV": 1.84}, {"charges": "0/-1", "above_valence_band_eV": 5.35, "below_conduction_band_eV": 0.42}], "capture_of_a_carrier": {"charge_before": 1, "captures": "hole", "zero_phonon_line_eV": 3.45, "relaxation_energy_eV": 1.9, "mean_phonon_energy_meV": 32, "huang_rhys_factor": 59.1, "classical_barrier_to_nonradiative_capture_eV": 0.31, "emission_peak_if_radiative_eV": 1.54, "emission_width_at_300_K_eV": 0.78}}, "structure": {"cell": {"a": 6.148, "b": 7.682, "c": 11.873, "beta": 117.45}, "sites": [["Ba", "4e", 0.0251, -0.0011, 0.3007], ["Ba", "4e", 0.3069, 0.1594, 0.0743], ["Ti", "4e", 0.3434, 0.72, 0.0828], ["O", "4e", 0.1424, 0.6755, 0.6375], ["O", "4e", 0.2591, 0.6813, 0.4281], ["O", "4e", 0.2791, 0.0091, 0.5655], ["O", "4e", 0.3336, 0.2397, 0.8116]], "relaxed_in": "r²SCAN", "starting_structure": "a measured one from the Crystallography Open Database"}, "ground_state": {"method": "r²SCAN", "program": "our DFT code", "energy_above_hull_meV_per_atom": 0, "magnetic_order": "none"}, "notes_on_the_results": {"notes": ["Charges from +2 to −2 were calculated, in a supercell of 56 atoms whose images lie 9.8 Å apart. There, at one mean-value k-point, away from Γ, VASP relaxed 40 defect structures with PBEsol, and then, with r²SCAN, the best at each charge that the defect held. A relaxation stops, often at its first step in the second functional, once it is predicted to gain under 4 meV more in the first or 8 meV in the second, and that gain is counted. One that runs out of steps may have up to 50 meV left. The size correction (after Kumagai and Oba) uses a static permittivity of 13.0 to 16.5 by axis. Each of three sites of O had its own search through the charges. The numbers here are for the site O4, on which the defect costs least in r²SCAN, to within 0.1 eV, in mid-gap. Of the four sites that O has, only three were calculated.", "VASP then relaxed the perfect cell and five of the defect's structures in HSE06, on the same lattice. The perfect cell's atoms moved by up to 0.03 Å, which gained 0.06 eV, and the defect's structures were given the same moves beforehand. The valence-band top is the perfect cell's highest level, moved by r²SCAN's step from its k-point to the true top. The gap of 5.76 eV is HSE06's by our DFT code on r²SCAN's structure, plus the 0.03 eV by which relaxing widened it at the cell's k-point.", "With r²SCAN, VASP also relaxed the states that are stable or nearly so in a larger supercell, of 112 atoms whose images lie 13.1 Å apart, and corrected them likewise. That changed their energies by −0.03 eV at +2, −0.02 eV at +1, +0.01 eV at 0, +0.04 eV at −1 and +0.09 eV at −2. HSE06 wasn't run in that cell, and its energies at those charges are given the same changes.", "As the Fermi level rises through the gap, the defect's charge goes from +2 to +1, then 0, then −1. (+2/+1) lies 3.45 eV above the valence-band top and 2.32 eV below the conduction-band bottom. (+1/0) lies 3.93 eV above the valence-band top and 1.84 eV below the conduction-band bottom. (0/−1) lies 5.35 eV above the valence-band top and 0.42 eV below the conduction-band bottom.", "Counting from the valence-band top, the study from r²SCAN's energies, in HSE06's gap of 5.73 eV on r²SCAN's structure, has (+2/+1) at 3.43 eV; (+1/0) at 3.92 eV; (0/−1) at 5.30 eV; (−1/−2) at 5.65 eV. Not all of that study's levels are settled.", "At a charge of +2, one O atom nearby moves 3.1 Å, into the empty site (so that the vacancy is then on that atom's site), and then has 1 Ti at 1.83 Å and 2 Ba at 2.69 to 2.73 Å. At a charge of +1, with one unpaired electron and 77% of the atoms' spin on one Ti, one O atom nearby moves 3.1 Å, into the empty site (so that the vacancy is then on that atom's site), and then has 1 Ti at 1.83 Å and 1 Ba at 2.70 Å. At a charge of 0, one O atom nearby moves 3.2 Å, into the empty site (so that the vacancy is then on that atom's site), and then has 1 Ti at 1.82 Å. At a charge of −1, with one unpaired electron and 84% of the atoms' spin on one Ti, one O atom nearby moves 3.3 Å, into the empty site (so that the vacancy is then on that atom's site), and then has 1 Ti at 1.82 Å and 1 Ba at 2.70 Å.", "The defect's own relaxation in HSE06 gained 0.06 eV at +2, 0.04 eV at +1, 0.03 eV at 0, 0.07 eV at −1 and 0.05 eV at −2.", "At a charge of +1 the defect can capture a hole from the valence-band top, which frees 3.45 eV. The atoms then move, by 11.5 amu^½ Å in mass-weighted distance, and give 1.90 eV to phonons, so the emission peaks at 1.54 eV. Of that relaxation, 0.32 eV is the correction for the cell's size, mostly for the ions' polarisation beyond it. The motion and its forces are only those within the cell. By the forces that set off that motion, the phonons' mean energy is 32 meV, and so the Huang–Rhys factor is 59. That makes the band 0.58 eV wide at half its height in the cold, and 0.78 eV at 300 K. The two states' parabolas cross 0.31 eV up, which is the classical barrier to capture without light. Any error in HSE06's gap passes into these energies. Stiff modes rule the phonons' mean energy, so the Huang–Rhys factor is a lower bound. In our one test, HSE06 put the emission of C in GaN 0.6 eV too low.", "The levels on the other sites are only for information, and are from r²SCAN's energies in the first supercell, counted from HSE06's valence-band top. On O1 it costs 0.03 eV more in mid-gap, and has (+2/+1) at 3.38 eV; (+1/0) at 3.91 eV; (0/−1) at 5.34 eV; (−1/−2) at 5.73 eV. On O3 it costs 0.09 eV more in mid-gap, and has (+2/+1) at 3.36 eV; (+1/0) at 3.86 eV; (0/−1) at 5.32 eV; (−1/−2) at 5.68 eV.", "At a charge of +2, +1, 0 and −1 the vacancy has moved from the site that is named to a neighbouring one, which may be of another kind. Only the nearest neighbours are listed, so longer bonds may be left out. An element's sites are numbered in the order in which the structure lists them.", "In the study in r²SCAN, the last electron at a charge of −1 is bound hardly more deeply, if at all, than one that traps itself in the perfect crystal, which gains 0.67 eV with its self-interaction avoided. So it may belong or pass to the host, and that charge may not be stable. In such a compound of Ti, HSE06's gap may be too wide as well as too narrow, and the levels' depths err with it."]}, "run_times": {"this_property": ["Our DFT code, r²SCAN single point (28 atoms, 24 k-points): 14 s on 4 vCPUs (AMD EPYC).", "Our DFT code, HSE06 single point with band energies (28 atoms, 12 k-points, bands at 7 k-points): 4.8 min on 16 vCPUs (AMD EPYC).", "Our DFT code, r²SCAN single point with band energies (28 atoms, 40 k-points, bands at 4 k-points): 10 s on 16 vCPUs (AMD EPYC).", "Our DFT code, r²SCAN DFPT Γ-point phonons, permittivity and Born charges with their ground state (28 atoms, 24 k-points, further k-points of its own for the field's response): 1.8 min on 16 vCPUs (AMD EPYC).", "pydefect, finite-size charge corrections, 61 runs: 2 to 3 s each on 4 vCPUs, summing to 2.1 min.", "Its runs, timed or not, include those on the perfect crystal, and the semilocal search for the defect's structures."]}}